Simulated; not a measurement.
{"series": "RuO(chd)* → Ru(chd)* + O* (chd is 1,3-cyclohexadiene, C6H8), on the clean faces of conductors", "what_changes": "the face", "about": "These values are gathered from the members' own records, and the series may have further members that aren't given here. A pair of members is compared in the methods that have both. The methods disagree on it if two put it in opposite orders, each by more than any stated margin, and it's otherwise too close to tell if one is within that margin. Signs are counted likewise. A percentage is null where the mean size is within the margin. Agreement between methods doesn't show that they're right.", "quantities": [{"quantity": "the reaction's energy, in eV", "methods_and_checks": ["Plane-wave PAW DFT. rev-vdW-DF2 made the structures and vibrations, from starts that learned potentials proposed, and r²SCAN+rVV10, optB88-vdW and RPBE are single points on those structures. optB88-vdW is close kin to rev-vdW-DF2, so their agreement shows little, and RPBE has no dispersion, so it binds large fragments too weakly. A star marks what is adsorbed. Each fragment is alone in its cell on a clean face, where a film that grows is crowded and rough. Energies are electronic, with no zero-point energy unless they say so. Against 9 binding energies of H, O and small molecules on Ru, Rh and Ir, derived from measurements, the mean absolute error was 0.33 eV (29% of the mean size) in rev-vdW-DF2, 0.49 (43%) in r²SCAN+rVV10, 0.33 (29%) in optB88-vdW and 0.29 (25%) in RPBE. In rev-vdW-DF2, all of them were too strong. RPBE's error is mostly that of NH₃ and two alkanes, which it binds too weakly or not at all. In rev-vdW-DF2, 7 differences between them of over 0.2 eV (0.61 on average) were 25% off, and 100% had the right sign. So rev-vdW-DF2 missed our pass mark (0.2 eV and 25%, with differences under 50% off and 85% right in sign). Trends between faces are barely tested. No measured case had a halogen, a precursor or a large ligand, or was on Mo or a compound. In all 26 whole reactions that were checked against tabulated enthalpies (of metal halides, carbonyls and RuO₄), all four methods put the way from the gaseous precursor to the film too far uphill, by a mean 1.6 to 1.9 eV a molecule (47% to 57% of the mean size). Their spread doesn't show this error, and how it's shared among the steps is unknown."], "members": [{"member": "Ru(0001)", "note": "RuO(chd)* has a ring that lies on the slab, and holds its Ru by only one carbon, so it's well on the way to splitting.", "rev-vdW-DF2": -0.2, "r²SCAN+rVV10": -0.2, "optB88-vdW": -0.29, "RPBE": -0.66}, {"member": "Ru(10-11)", "note": "Ru(chd)* has a ring that lies on the slab, and holds its Ru by only one carbon, so it's well on the way to splitting.", "rev-vdW-DF2": -0.31, "r²SCAN+rVV10": -0.29, "optB88-vdW": -0.33, "RPBE": -0.37}, {"member": "Ru(10-15)", "rev-vdW-DF2": -0.49, "r²SCAN+rVV10": -0.52, "optB88-vdW": -0.52, "RPBE": -0.65}], "agreement": {"margin": 0.05, "all methods but RPBE": {"on_each_member's_sign": {"agree": 3, "disagree": 0}, "on_each_pair's_order": {"agree": 2, "disagree": 0, "too_close_to_tell": 1}}, "all methods": {"on_each_member's_sign": {"agree": 3, "disagree": 0}, "on_each_pair's_order": {"agree": 1, "disagree": 1, "too_close_to_tell": 1}}, "r²SCAN+rVV10 against rev-vdW-DF2": {"on_each_member's_sign": {"agree": 3, "disagree": 0}, "on_each_pair's_order": {"agree": 3, "disagree": 0}, "mean_difference": -0.00333, "mean_absolute_difference_as_percent_of_the_mean_size": 5.0, "mean_absolute_difference_in_changes_between_members_as_percent_of_their_mean_size": 17.2}, "optB88-vdW against rev-vdW-DF2": {"on_each_member's_sign": {"agree": 3, "disagree": 0}, "on_each_pair's_order": {"agree": 2, "disagree": 0, "too_close_to_tell": 1}, "mean_difference": -0.0467, "mean_absolute_difference_as_percent_of_the_mean_size": 14.0, "mean_absolute_difference_in_changes_between_members_as_percent_of_their_mean_size": 24.1}, "RPBE against rev-vdW-DF2": {"on_each_member's_sign": {"agree": 3, "disagree": 0}, "on_each_pair's_order": {"agree": 1, "disagree": 1, "too_close_to_tell": 1}, "mean_difference": -0.227, "mean_absolute_difference_as_percent_of_the_mean_size": 68.0, "mean_absolute_difference_in_changes_between_members_as_percent_of_their_mean_size": 137.9}}}, {"quantity": "the barrier, as the rise from the reactants to the highest of them, the top and the products, in eV", "methods_and_checks": ["Plane-wave PAW DFT. rev-vdW-DF2 made the structures and vibrations, from starts that learned potentials proposed, and r²SCAN+rVV10, optB88-vdW and RPBE are single points on those structures. optB88-vdW is close kin to rev-vdW-DF2, so their agreement shows little, and RPBE has no dispersion, so it binds large fragments too weakly. A star marks what is adsorbed. Each fragment is alone in its cell on a clean face, where a film that grows is crowded and rough. Energies are electronic, with no zero-point energy unless they say so. Against 15 barriers of small molecules on Ru, Rh, Ir and NiAl, derived from measurements (three are those of functionals that match molecular beams, one of them RPBE), the mean absolute error was 0.41 eV (46% of the mean size) in rev-vdW-DF2, 0.50 (55%) in r²SCAN+rVV10, 0.35 (39%) in optB88-vdW and 0.16 (18%) in RPBE. On average rev-vdW-DF2 put the 7 from the gas 0.56 eV (77%) too low, the 5 splittings on the surface 0.29 eV (31%) too low and the 3 recombinations 0.28 eV (22%) too high. In rev-vdW-DF2, 29 differences between them of over 0.2 eV (0.87 on average) were 58% off, and 86% had the right sign. So rev-vdW-DF2 missed our pass mark (0.2 eV and 25%, with differences under 50% off and 85% right in sign). RPBE met it. Trends between faces are barely tested. No measured case had a halogen, a precursor or a large ligand, or was on Mo or a silicide. In all 26 whole reactions that were checked against tabulated enthalpies (of metal halides, carbonyls and RuO₄), all four methods put the way from the gaseous precursor to the film too far uphill, by a mean 1.6 to 1.9 eV a molecule (47% to 57% of the mean size). Their spread doesn't show this error, and how it's shared among the steps is unknown."], "members": [{"member": "Ru(0001)", "note": "RuO(chd)* has a ring that lies on the slab, and holds its Ru by only one carbon, so it's well on the way to splitting. ", "rev-vdW-DF2": 0.5, "r²SCAN+rVV10": 0.57, "optB88-vdW": 0.39, "RPBE": 0.0}, {"member": "Ru(10-11)", "note": "Ru(chd)* has a ring that lies on the slab, and holds its Ru by only one carbon, so it's well on the way to splitting.", "rev-vdW-DF2": 0.39, "r²SCAN+rVV10": 0.47, "optB88-vdW": 0.37, "RPBE": 0.1}, {"member": "Ru(10-15)", "rev-vdW-DF2": 0.66, "r²SCAN+rVV10": 0.77, "optB88-vdW": 0.56, "RPBE": 0.57}], "agreement": {"margin": 0.05, "all methods but RPBE": {"on_each_member's_sign": {"agree": 3, "disagree": 0}, "on_each_pair's_order": {"agree": 2, "disagree": 0, "too_close_to_tell": 1}}, "all methods": {"on_each_member's_sign": {"agree": 2, "disagree": 0, "too_close_to_tell": 1}, "on_each_pair's_order": {"agree": 2, "disagree": 1}}, "r²SCAN+rVV10 against rev-vdW-DF2": {"on_each_member's_sign": {"agree": 3, "disagree": 0}, "on_each_pair's_order": {"agree": 3, "disagree": 0}, "mean_difference": 0.0867, "mean_absolute_difference_as_percent_of_the_mean_size": 16.8, "mean_absolute_difference_in_changes_between_members_as_percent_of_their_mean_size": 14.8}, "optB88-vdW against rev-vdW-DF2": {"on_each_member's_sign": {"agree": 3, "disagree": 0}, "on_each_pair's_order": {"agree": 2, "disagree": 0, "too_close_to_tell": 1}, "mean_difference": -0.0767, "mean_absolute_difference_as_percent_of_the_mean_size": 14.8, "mean_absolute_difference_in_changes_between_members_as_percent_of_their_mean_size": 33.3}, "RPBE against rev-vdW-DF2": {"on_each_member's_sign": {"agree": 2, "disagree": 0, "too_close_to_tell": 1}, "on_each_pair's_order": {"agree": 2, "disagree": 1}, "mean_difference": -0.293, "mean_absolute_difference_as_percent_of_the_mean_size": 56.8, "mean_absolute_difference_in_changes_between_members_as_percent_of_their_mean_size": 151.9}}}]}